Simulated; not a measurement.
{"formula": "AgSbTe2", "space_group": "R-3m", "property": "band gap", "method": {"name": "HSE06, without phonons or spin–orbit coupling, but for the values that name the coupling", "program": "dft", "known_error": "In our tests HSE06 closed several narrow gaps, of up to 0.3 eV, and an optical one of 0.75 eV. A zero can also be false where the real crystal has a lower symmetry."}, "notes": ["The calculation keeps the crystal's symmetry, so it could miss a gap that needs orbitals or charges to order, or atoms to pair.", "The remaining notes are on the crystal's structure and ground state.", "r²SCAN+rVV10 puts Cu's and Ag's filled d levels too high, so such a compound's gap is typically 0.6 to 1.1 eV too narrow, and can close."], "structure": {"cell": {"a": 4.314, "c": 20.698}, "sites": [["Ag", "3a", 0, 0, 0], ["Sb", "3b", 0, 0, 0.5], ["Te", "6c", 0, 0, 0.2542]], "relaxed_in": "r²SCAN+rVV10", "starting_structure": "a calculated one from the Materials Project"}, "values": {"band_gap_eV": 0.0, "band_gap_with_spin_orbit_eV": 0.0}, "measured": ["Measured on AgSbTe2 (Fm-3m): band gap 0.01 eV (very narrow gap, indirect).", "Measured on AgSbTe2 (alloy, Fm-3m): band gap 0.38 eV (infrared diffuse reflectance edge)."], "ground_state": {"method": "r²SCAN+rVV10", "program": "dft", "energy_above_hull_meV_per_atom": 11, "band_gap_eV": 0.0, "band_gap_with_spin_orbit_eV": 0.0, "magnetic_order": "none"}, "notes_on_the_results": {"notes": ["The valence and conduction bands overlap, by at least 0.22 eV.", "When HSE06 is made self-consistent with spin–orbit coupling, any gap is still under 0.05 eV."]}, "run_times": {"this_property": ["HSE06 single point with band energies (4 atoms, 196 k-points, bands at 9 k-points): 1.8 min on 16 vCPUs (Intel Xeon).", "HSE06 single point (4 atoms, 196 k-points): 21 s on 16 vCPUs (Intel Xeon).", "HSE06+SOC single point with band energies (4 atoms, 196 k-points, bands at 3 k-points): 5.5 min on 16 vCPUs (Intel Xeon).", "Together these used 2.0 vCPU-hours."]}}